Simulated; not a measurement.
{"formula": "CdZnTe2", "space_group": "Cm", "property": "Seebeck coefficient against doping and temperature", "of": {"carriers": "holes"}, "method": {"name": "Boltzmann equation at a constant relaxation time, on HSE06's bands with spin–orbit coupling, as our own script fitted them to its levels and r²SCAN's", "program": "The DFT code and BoltzTraP2 26.3.1", "known_error": "In our only tests with gaps over 1 eV in r²SCAN, on three oxides and TiCoSb, whose gaps reach 2.2 eV, it fell short of all 14 measured coefficients, typically by a third."}, "notes": ["BoltzTraP2 interpolated the bands from 190 k-points that symmetry leaves distinct, and misses further points near the edges by about 1 meV.", "Each mass is that of one parabolic band with as many holes and the same conductivity or Seebeck coefficient.", "The values without an axis are for grains of all orientations side by side. In so low a symmetry the axes are the conductivity's principal ones, which are found anew at each doping and temperature.", "While one sign of carrier conducts, the coefficient depends on how the relaxation time changes with energy, and not on its length. The second set of values has scattering in proportion to the density of states, which in doped crystals missed measurements by more, nearly always falling short, and sometimes had the wrong sign.", "Doping only moves the Fermi level in the static crystal's bands, which is crude at 10²¹ per cm³. Phonon drag and polarons are left out, and whether the crystal can be so doped or so heated isn't calculated.", "The remaining notes are on the crystal's structure and ground state.", "The gap in r²SCAN+rVV10 is typically 20 to 30% too narrow, by our tests.", "With spin–orbit coupling a gap in r²SCAN+rVV10 is usually too narrow, so it needn't be nearer the real one than the gap without."], "caution": "Some of these results are doubtful; see the notes after them.", "structure": {"cell": {"a": 16.469, "b": 4.433, "c": 7.714, "beta": 117.39}, "sites": [["Cd", "2a", 0, 0, 0], ["Cd", "2a", 0.2414, 0, 0.9093], ["Zn", "2a", 0.4921, 0, 0.4873], ["Zn", "2a", 0.7496, 0, 0.4172], ["Te", "2a", 0.0501, 0, 0.6985], ["Te", "2a", 0.3097, 0, 0.3185], ["Te", "2a", 0.5676, 0, 0.248], ["Te", "2a", 0.8088, 0, 0.7966]], "relaxed_in": "r²SCAN+rVV10", "starting_structure": "a calculated one from the Alexandria database"}, "values": {"net_doping_per_cm3": [1e+18, 1e+19, 1e+20, 1e+21], "seebeck_coefficient_microvolt_per_K": {"300 K": [404, 226, 109, 28], "600 K": [545, 351, 181, 56], "900 K": [614, 417, 231, 80]}, "seebeck_coefficient_with_scattering_by_density_of_states_microvolt_per_K": {"300 K": [301, 127, 58, 13], "600 K": [438, 249, 112, 26], "900 K": [521, 326, 159, 39]}, "seebeck_coefficient_by_axis_microvolt_per_K": {"best conducting": {"300 K": [384, 204, 95, 29], "600 K": [522, 330, 168, 57], "900 K": [599, 403, 222, 85]}, "second": {"300 K": [405, 230, 112, 27], "600 K": [550, 356, 184, 54], "900 K": [618, 421, 233, 80]}, "third": {"300 K": [453, 269, 122, 30], "600 K": [574, 378, 193, 55], "900 K": [629, 431, 238, 75]}}, "conductivity_over_relaxation_time_1e18_per_ohm_m_s": {"300 K": [0.054, 0.49, 4.0, 36], "600 K": [0.043, 0.42, 4.0, 36], "900 K": [0.04, 0.4, 3.9, 34]}, "conductivity_over_relaxation_time_by_axis_1e18_per_ohm_m_s": {"best conducting": {"300 K": [0.08, 0.7, 4.5, 36], "600 K": [0.053, 0.51, 4.4, 36], "900 K": [0.045, 0.45, 4.2, 35]}, "second": {"300 K": [0.049, 0.45, 3.8, 36], "600 K": [0.041, 0.4, 3.8, 35], "900 K": [0.038, 0.38, 3.8, 34]}, "third": {"300 K": [0.032, 0.32, 3.6, 36], "600 K": [0.035, 0.35, 3.7, 35], "900 K": [0.036, 0.36, 3.7, 34]}}, "undoped_seebeck_coefficient_microvolt_per_K": {"900 K": -610}, "undoped_seebeck_coefficient_with_scattering_by_density_of_states_microvolt_per_K": {"900 K": -884}, "undoped_seebeck_coefficient_by_axis_microvolt_per_K": {"best conducting": {"900 K": -666}, "second": {"900 K": -564}, "third": {"900 K": -592}}, "undoped_conductivity_over_relaxation_time_1e18_per_ohm_m_s": {"900 K": 0.0002}, "undoped_conductivity_over_relaxation_time_by_axis_1e18_per_ohm_m_s": {"best conducting": {"900 K": 0.00021}, "second": {"900 K": 0.0002}, "third": {"900 K": 0.00018}}, "undoped_carriers_of_each_sign_per_cm3": {"900 K": 820000000000000.0}, "fermi_level_below_the_valence_band_top_eV": {"300 K": [-0.05, 0.01, 0.12, 0.41], "600 K": [-0.18, -0.06, 0.09, 0.4], "900 K": [-0.33, -0.15, 0.05, 0.39]}, "conductivity_mass_in_electron_masses": {"300 K": [0.52, 0.57, 0.71, 0.78], "600 K": [0.66, 0.67, 0.71, 0.79], "900 K": [0.71, 0.71, 0.73, 0.82]}, "seebeck_mass_in_electron_masses": {"300 K": [0.5, 0.56, 0.86, 0.95], "600 K": [0.75, 0.77, 0.88, 0.94], "900 K": [0.85, 0.86, 0.9, 0.93]}, "highest_power_factor_over_relaxation_time_1e10_W_per_m_K2_s": {"300 K": 4.9, "600 K": 15, "900 K": 26}, "doping_at_that_power_factor_per_cm3": {"300 K": 2e+20, "600 K": 3e+20, "900 K": 4e+20}, "seebeck_coefficient_at_that_power_factor_microvolt_per_K": {"300 K": 90, "600 K": 123, "900 K": 136}, "with_a_coefficient_of_at_least_100_microvolt_per_K": {"highest_power_factor_over_relaxation_time_1e10_W_per_m_K2_s": {"300 K": 4.8}, "doping_at_that_power_factor_per_cm3": {"300 K": 1e+20}, "seebeck_coefficient_at_that_power_factor_microvolt_per_K": {"300 K": 100}}, "gap_of_these_bands_eV": 1.57}, "ground_state": {"method": "r²SCAN+rVV10", "program": "dft", "energy_above_hull_meV_per_atom": 19, "magnetic_order": "none"}, "notes_on_the_results": {"notes": ["The bands are r²SCAN's, corrected by a fit to HSE06's own levels at 37 k-points. Near the edges the fit misses a point that is left out of it by about 1 meV, on average.", "The bands have a gap of 1.57 eV, against a gap of 1.20 eV in r²SCAN with spin–orbit coupling.", "Within 0.3 eV of their top, the valence bands have maxima at Γ (one valley) and at Γ (one valley, 0.09 eV lower).", "The undoped values hang on the gap, and the coefficient above all on the assumption that electrons and holes have the same relaxation time. At 900 K they hold only for a perfect crystal, since a real one's defects can outnumber so few carriers. At 900 K the coefficient can be tens of μV/K off, since the sums count no state over 18 kT from the Fermi level. At 300 and 600 K the gap is too wide for the sums to give them.", "The highest power factor is sought among the dopings of 10¹⁷ to 10²¹ per cm³ that give the coefficient the carriers' own sign, and leave the Fermi level within 0.5 eV of the gap. At 300 K its coefficient is under 100 μV/K in size, so the carriers' own conduction of heat would leave a poor thermoelectric.", "The remaining notes are on the crystal's structure and ground state.", "Another structure of this formula, one from the Materials Project in space group I-42d, lies 15 meV per atom below the crystal."]}, "run_times": {"this_property": ["r²SCAN single point, 2 runs (8 atoms): 11 s (45 k-points) and 26 s (160 k-points) on 4 vCPUs (AMD EPYC).", "r²SCAN single point with band energies, 2 runs (8 atoms, 45 k-points): 12 s (bands at 5 k-points) and 32 s (bands at 92 k-points) on 4 vCPUs (AMD EPYC).", "r²SCAN+SOC single point with band energies, 5 runs (8 atoms, 45 k-points): from 12 s (bands at 7 k-points) to 34 s (bands at 74 k-points) on 16 vCPUs (AMD EPYC), summing to 2.0 min.", "Gaussian-process model of a hybrid's correction to the bands, 3 runs: 1 to 2 s each on 4 vCPUs (AMD EPYC), summing to 4 s.", "HSE06+SOC single point with band energies, 2 runs (8 atoms, 16 k-points, light settings): 2.1 min (bands at 12 k-points) and 2.7 min (bands at 18 k-points) on 16 vCPUs (AMD EPYC).", "BoltzTraP2, band interpolation and Boltzmann transport (8 atoms, 16 bands, 190 irreducible k-points): 17 s on 4 vCPUs (AMD EPYC).", "BoltzTraP2, band interpolation and search for valleys (8 atoms, 16 bands, 190 irreducible k-points): 8 s on 4 vCPUs (AMD EPYC).", "Together these used 2.0 vCPU-hours."]}}